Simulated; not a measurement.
{"formula": "Tl3YSb2S6", "space_group": "C2/m", "property": "refractive index and optical absorption", "method": {"name": "r²SCAN+rVV10 by independent particles, moved to HSE06's gap, without excitons, local fields, phonons or spin–orbit coupling", "program": "dft", "known_error": "In our tests on 54 crystals with direct gaps over 1.2 eV, it missed the refractive index measured below the gap by 3% on average, while Abbe numbers were about a quarter too high, and absorption near the edge was often only half the measured."}, "notes": ["If p, d or f levels of Tl and Sb form a band edge, spin–orbit coupling mixes them, which can brighten a weak or forbidden transition, though not one that parity forbids, and can shrink the spread between polarisations.", "The onsets share the error of HSE06's gap. In our tests on 56 compounds of Tl, Pb or Bi, HSE06 without spin–orbit coupling missed the measured gap by 0.5 eV on average, and was usually too wide.", "Coordinates of k are in the reciprocal axes of the conventional cell.", "The remaining notes are on the crystal's structure and ground state.", "Without spin–orbit coupling, a narrow gap in r²SCAN+rVV10 of a compound of Sb, Te, Hg or Tl can be too wide as well as too narrow.", "With spin–orbit coupling a gap in r²SCAN+rVV10 is usually too narrow, so it needn't be nearer the real one than the gap without."], "caution": "Some of these results are doubtful; see the notes after them.", "values": {"refractive_index_at_long_wavelengths": 3.4, "electronic_permittivity": 11.5, "refractive_index_at_589_nm": 4.31, "refractive_index_at_589_nm_by_polarisation": {"nearly perpendicular to the bc plane": 4.27, "along b": 4.25, "at 7° from c": 4.4}, "birefringence_at_long_wavelengths": 0.041, "birefringence_at_589_nm": 0.148, "abbe_number": null, "onset_of_direct_absorption_at_1_per_μm_eV": 1.6, "onset_above_band_gap_eV": 0.26, "onset_of_direct_absorption_at_10_per_μm_eV": 2.06, "direct_absorption_at_589_nm_per_μm": 12, "efficiency_of_an_ideal_solar_cell_0.5_μm_thick_by_direct_absorption_percent": 25.5}, "structure": {"cell": {"a": 6.939, "b": 12.02, "c": 7.719, "beta": 107.4}, "sites": [["Tl", "2a", 0, 0, 0], ["Tl", "4g", 0, 0.3343, 0], ["Y", "2d", 0, 0.5, 0.5], ["Sb", "4h", 0, 0.1665, 0.5], ["S", "4i", 0.2346, 0, 0.7018], ["S", "8j", 0.2337, 0.3339, 0.7035]], "relaxed_in": "r²SCAN+rVV10", "starting_structure": "a calculated one from the Alexandria database"}, "ground_state": {"method": "r²SCAN+rVV10", "program": "dft", "energy_above_hull_meV_per_atom": 26, "magnetic_order": "none"}, "notes_on_the_results": {"notes": ["Every transition is moved up by 0.32 eV, which makes the least direct gap 1.42 eV, as in HSE06. The band gap in HSE06 is 1.34 eV, and without phonons nothing is absorbed between the two.", "The transition across r²SCAN+rVV10's least direct gap, at the zone-boundary point k = (0, 1, 0), is forbidden or nearly so: its Kane energy 2|p|²/m is under 0.01 eV. The first transition at that point whose mean Kane energy is 1 eV or more lies 0.07 eV higher.", "Some polarisation reaches 1 per μm at 1.51 eV, and at 1.75 eV all of them do, a spread of 0.25 eV. The first polarisation lies at 8° from a and the last perpendicular to the ab plane, 81° apart.", "Up to 8 eV, the mean ε₂, smoothed by 0.1 eV, has a peak of 18 at 3.4 eV.", "Light of 589 nm lies above the direct gap, so the index there is the real part of a complex one, which we haven't tested and which can change fast with the wavelength. The mean index rises by 0.3743 from 656 to 486 nm, for an Abbe number of 8.8, which doesn't count, since the crystal absorbs at or near those wavelengths.", "Sunlight (AM1.5G) offers 35.1 mA/cm² above the band gap of 1.34 eV, of which a film 500 nm thick on a mirror, with no reflection at its front, absorbs 26.8 by direct transitions. With only the radiative loss of a perfect absorber with that gap, a film's efficiency would be 25.5%.", "Spin–orbit coupling, which is left out, narrows the least direct gap by 0.15 eV, and may move the onsets by as much."]}, "run_times": {"this_property": ["HSE06 single point with band energies (12 atoms, 48 k-points, bands at 6 k-points): 12 s on 16 vCPUs (AMD EPYC).", "r²SCAN+rVV10 single point with independent-particle optics (12 atoms, 4×4×4 k-mesh, 119 bands, k·p interpolation between the k-points): 1.9 min on 4 vCPUs (Intel Xeon).", "r²SCAN+rVV10 single point with independent-particle optics (12 atoms, 4×4×4 k-mesh, 1 k-point for the optics, 24 empty bands): 52 s on 4 vCPUs (Intel Xeon).", "Together these used 14 vCPU-minutes."]}}